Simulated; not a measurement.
{"formula": "SrZnGaAl2", "space_group": "Imm2", "property": "optical response and colour of a metal", "method": {"name": "r²SCAN", "program": "dft", "known_error": "In our tests on 21 metals, its reflectance near 633 nm missed the measured one by 4 percentage points in the median, but by 19 to 28 in copper, TiN and AuAl₂, and in an earlier test by 38 in VN."}, "notes": ["The spectrum is that of independent particles, without local fields or spin–orbit coupling. The free electrons' damping isn't calculated, but taken as 0.1 eV. The transitions between bands are smeared by 0.1 eV, and their lifetimes, which would smooth peaks and dips, are left out.", "A reflectance is a flat surface's at normal incidence, and the colour is that of its mirror reflection in daylight. They and ε are means over polarisations. The film is free-standing and has that mean ε, and the sunlight is AM1.5G. The sphere is far smaller than the wavelength, and a value for a range is a mean over photon energy.", "The lowest plasmon is taken as the first energy at which ε₁ rises through zero with an ε₂ under 2, or under 5 if that zero is sharp. The strongest peak of energy loss can lie far higher. Over 8 eV ε₁ often grazes zero, so the plasmon can be many eV wide, and another zero could have counted. Its energy hasn't been tested against measurement."], "values": {"unscreened_plasma_energy_of_free_electrons_eV": 4.68, "least_unscreened_plasma_energy_over_polarisations_eV": 3.07, "polarisation_of_plasmon_and_onset": "along a", "lowest_plasmon_eV": 12.7, "interband_onset_eV": null, "reflectance_percent": {"450 nm": 55, "550 nm": 58, "633 nm": 55, "650 nm": 55}, "permittivity_at_633_nm": {"ε1": 6.6, "ε2": 27}, "interband_ε2": {"0.5 eV": 20, "0.75 eV": 34, "1 eV": 24, "1.25 eV": 19, "1.5 eV": 21, "2 eV": 27, "3 eV": 22, "5 eV": 4.7}, "colour_CIELAB": {"L*": 80, "a*": -1, "b*": 1, "C*": 2}, "sunlight_absorbed_by_an_opaque_piece_percent": 42, "daylight_through_a_10_nm_film_percent": 17, "width_of_hyperbolic_range_eV": 0.0, "absorption_of_a_small_sphere_in_water_um2_per_um3": {"400 to 700 nm": 11, "700 to 1350 nm": 5.8}, "mean_interband_ε2_from_800_to_2500_nm": 25}, "structure": {"cell": {"a": 4.287, "b": 4.337, "c": 11.235}, "sites": [["Sr", "2a", 0, 0, 0], ["Zn", "2b", 0, 0.5, 0.2533], ["Ga", "2a", 0, 0, 0.3883], ["Al", "2a", 0, 0, 0.6181], ["Al", "2b", 0, 0.5, 0.7552]], "relaxed_in": "r²SCAN", "starting_structure": "a calculated one from the Alexandria database"}, "ground_state": {"method": "r²SCAN", "program": "dft", "energy_above_hull_meV_per_atom": 48, "magnetic_order": "none"}, "notes_on_the_results": {"notes": ["The free electrons' plasma energy is 4.68 eV (5.3 along a, 5.3 along b and 3.1 along c). The plasmon is given for light polarised along a, where the crystal conducts best. That polarisation's ε₁ first rises through zero at 1.34 eV, but with an ε₂ of 14 that is too damped to count as a plasmon. The lowest zero that is sharp, or has little loss, is the plasmon at 12.70 eV.", "Up to 8 eV, the mean ε₂ of the transitions between bands has local peaks of 34 at 0.7 eV and 27 at 2.0 eV. For light polarised along a, the ε₂ of the transitions between bands is already over 1 at 0.3 eV, the lowest energy that is looked at, so no onset is given. A clear window, in which it stays under 1 just above the plasmon, is looked for only where the plasmon lies under 5 eV.", "At 633 nm, depending on the polarisation, it reflects 54% along a, 56% along b and 56% along c, a contrast of 3 points by the unrounded values.", "Between 0.5 and 5 eV, a small sphere of it in water absorbs with its most prominent peak at 1.32 eV, where its cross-section for each volume is 7.2 μm² per μm³ and ε is −0.99 + 14i for the polarisation that absorbs most. By 5 eV that cross-section has risen further, to 90. The sphere's plasmon needs ε₁ near −3.5 and a small ε₂.", "From 0.43 eV to 1.34 eV, ε₁ is negative for one polarisation and positive for another, and that is the widest of several such stretches. But to count as hyperbolic it has to be larger in size than ε₂ in both, and no such range is 0.05 eV wide. Within that stretch it comes nearest at 0.82 eV, where ε is −28 + 38i along a, −26 + 37i along b and 24 + 32i along c.", "The remaining notes are on the crystal's structure and ground state.", "The crystal lies 48 meV per atom above another structure of this formula, one from OQMD in space group I4mm."]}, "run_times": {"this_property": ["r²SCAN single point with independent-particle optics (5 atoms, 576 k-points, 57 bands, k·p interpolation between the k-points): 40 s on 4 vCPUs (AMD EPYC)."]}}